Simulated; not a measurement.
{"formula": "Nb5B2P", "space_group": "I4/mcm", "property": "electric field gradients and quadrupole couplings", "method": {"name": "r²SCAN", "program": "dft", "known_error": "In our tests on 74 crystals, 83 quadrupole couplings of various elements lay typically 10% from the measured ones, and within 25% four times in five, though small ones can be far off."}, "notes": ["The gradients are for atoms at rest. Vzz is the tensor's principal value of largest size. A coupling is the size of eQVzz/h, for the isotope's tabulated quadrupole moment Q (Stone, IAEA, INDC(NDS)-0833, 2021). A site's number counts its element's sites in the structure's order."], "caution": "Some of these results are doubtful; see the notes after them.", "values": {"sites": {"Nb1": {"Vzz_1e21_V_per_m2": 11.5, "asymmetry": 0.0, "isotope": "93Nb", "quadrupole_coupling_size_MHz": 89.1, "highest_NQR_line_MHz": 14.8}, "Nb2": {"Vzz_1e21_V_per_m2": -4.8, "asymmetry": 0.89, "isotope": "93Nb", "quadrupole_coupling_size_MHz": 37.1, "highest_NQR_line_MHz": 5.77}, "B": {"Vzz_1e21_V_per_m2": 0.59, "asymmetry": 0.44, "Vzz_axis": "at right angles to c (towards a neighbouring B)", "isotope": "11B", "quadrupole_coupling_size_MHz": 0.578, "highest_NQR_line_MHz": 0.298}, "P": {"Vzz_1e21_V_per_m2": 2.57, "asymmetry": 0.0}}}, "structure": {"cell": {"a": 6.203, "c": 11.533}, "sites": [["Nb", "4c", 0, 0, 0], ["Nb", "16l", 0.1685, 0.6685, 0.1401], ["B", "8h", 0.3868, 0.8868, 0], ["P", "4a", 0, 0, 0.25]], "relaxed_in": "r²SCAN", "starting_structure": "a calculated one from the Open Quantum Materials Database"}, "ground_state": {"method": "r²SCAN", "program": "dft", "energy_above_hull_meV_per_atom": 0, "magnetic_order": "none"}, "notes_on_the_results": {"notes": ["By Löwdin's projections, B's p orbital along the axis of Vzz holds 0.80 electrons, and the two across it 0.93 each on average. These counts move charge from anions to cations, so they compare only between sites with like neighbours, and to about 0.03 electron. In our tests an imbalance of under 0.2 electron followed the gradient poorly.", "At Nb1, Nb2 and P, a coarser mesh of k-points may change the gradient by up to a quarter, or by 0.04 × 10²¹ V/m² where it is small.", "Where the asymmetry is near 1, Vzz's sign and axis say little."]}, "run_times": {"this_property": ["r²SCAN single point with electric field gradients (16 atoms, 800 k-points): 8 s on 16 vCPUs (AMD EPYC).", "r²SCAN single point with electric field gradients (16 atoms, 432 k-points): 16 s on 4 vCPUs (AMD EPYC).", "r²SCAN single point (16 atoms, 432 k-points): 28 s on 4 vCPUs (AMD EPYC).", "Together these used 5.1 vCPU-minutes."]}}